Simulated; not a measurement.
{"formula": "Hf4TiCu", "space_group": "P4/mmm", "property": "orbital make-up of the electronic states", "method": {"name": "r²SCAN, with Löwdin's projections of the states", "program": "our DFT code", "known_error": "In our tests on 61 crystals, our DFT code and VASP agreed within 0.05 eV on a centre and 1 point on a share nine times in ten, but another choice of orbitals often changes a share by 10 to 60% of itself, and typically moves a centre by 0.1 eV, or by 0.3 for an early metal's d and 0.7 for a metal's p."}, "notes": ["Our DFT code projects the states on free atoms' orbitals, made orthogonal by Löwdin's method, and our own script averages over energy, so counts and shares are approximate.", "A shell's centre is the mean energy of the middle 80% of its filled states, over all its element's atoms, and its marks are the means around their 10% and 90% points. Its count includes its share of the bonds, so a formally empty shell has one too.", "Energies are from the Fermi level, and states are counted down to −12 eV, or −17 for Hf 5d and Ti 3d. A shell may have gaps between its marks, so its centre is a mean and needn't be a level. Weight in a distant band can pull a mark far out, and the centre too.", "Densities of states are of both spins, and are converged to about 5%, except beside narrow peaks and in dips. Those at the Fermi level are averaged over about 0.1 eV, so beside a steep edge they take in its tail.", "The rest of the states lies in shells that aren't named, such as most elements' outer s, or in no orbital, as between the atoms. Most metals' empty p shells aren't projected on, so their neighbours' counts and shares take in part of that weight.", "These states are calculated without spin–orbit coupling, which would split Hf 5d.", "The remaining notes are on the crystal's structure and ground state.", "r²SCAN can give a metal moments that are too large, or that the real one lacks, and can choose the wrong order."], "values": {"filled_shells": {"Hf 5d": {"electrons_per_atom": 3.1, "centre_eV": -1.64, "lower_mark_eV": -3.8, "upper_mark_eV": -0.4}, "Ti 3d": {"electrons_per_atom": 2.8, "centre_eV": -1.13, "lower_mark_eV": -2.6, "upper_mark_eV": -0.2}, "Cu 3d": {"electrons_per_atom": 9.6, "centre_eV": -3.52, "lower_mark_eV": -4.1, "upper_mark_eV": -2.5}}, "states_at_the_fermi_level_per_eV_per_atom": 0.79, "mean_states_per_eV_per_atom_in_ranges_from_the_fermi_level": {"−1.5 to 0 eV": 1.09, "−0.3 to 0 eV": 1.04, "0 to 0.3 eV": 0.85, "0 to 1.5 eV": 0.93}, "shares_at_the_fermi_level_percent": {"Hf 5d": 53, "Ti 3d": 22, "Cu 3d": 2, "the rest": 24}, "states_at_the_fermi_level_per_eV_per_atom_of_its_element": {"Hf 5d": 0.63, "Ti 3d": 1.03, "Cu 3d": 0.087}}, "structure": {"cell": {"a": 3.162, "c": 11.885}, "sites": [["Hf", "2g", 0, 0, 0.3546], ["Hf", "2h", 0.5, 0.5, 0.1751], ["Ti", "1a", 0, 0, 0], ["Cu", "1d", 0.5, 0.5, 0.5]], "relaxed_in": "r²SCAN", "starting_structure": "a calculated one from the Alexandria database"}, "ground_state": {"method": "r²SCAN", "program": "our DFT code", "energy_above_hull_meV_per_atom": 62, "magnetic_order": "antiferromagnetic"}, "notes_on_the_results": {"notes": ["Within 1.5 eV of the Fermi level the density of states, per eV and atom and averaged over about 0.1 eV, is highest (1.24) at −0.90 eV. Within 1.5 eV of the Fermi level it is lowest (0.79) at the Fermi level."]}, "run_times": {"this_property": ["Our DFT code, r²SCAN single point with density of states, 2 runs (12 atoms, 192 k-points, 1,350-point k-mesh for the density of states, spin-polarised): 54 to 62 s each on 16 vCPUs (AMD EPYC)."]}}